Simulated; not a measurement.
{"formula": "LaAuIn", "space_group": "Pnma", "property": "orbital make-up of the electronic states", "method": {"name": "r²SCAN, with Löwdin's projections of the states", "program": "our DFT code", "known_error": "In our tests on 61 crystals, our DFT code and VASP agreed within 0.05 eV on a centre and 1 point on a share nine times in ten, but another choice of orbitals often changes a share by 10 to 60% of itself, and typically moves a centre by 0.1 eV, or by 0.3 for an early metal's d and 0.7 for a metal's p."}, "notes": ["Our DFT code projects the states on free atoms' orbitals, made orthogonal by Löwdin's method, and our own script averages over energy, so counts and shares are approximate.", "A shell's centre is the mean energy of the middle 80% of its filled states, over all its element's atoms, and its marks are the means around their 10% and 90% points. Its count includes its share of the bonds, so a formally empty shell has one too.", "Energies are from the Fermi level, and states are counted down to −12 eV, or −17 for La 5d, In 5s and In 5p. A shell may have gaps between its marks, so its centre is a mean and needn't be a level. Weight in a distant band can pull a mark far out, and the centre too.", "Densities of states are of both spins, and are converged to about 5%, except beside narrow peaks and in dips. Those at the Fermi level are averaged over about 0.1 eV, so beside a steep edge they take in its tail.", "The rest of the states lies in shells that aren't named, such as most elements' outer s, or in no orbital, as between the atoms. Most metals' empty p shells aren't projected on, so their neighbours' counts and shares take in part of that weight.", "The d shell of La is wide enough to take in part of the neighbours' states, so its weight in the filled states and at the Fermi level can be too high.", "The f shell of La is empty in the free atom, so its count is mixed in from other states, and its weight in the filled states and at the Fermi level depends much on the projection.", "These states are calculated without spin–orbit coupling, which would split Au 5d and In 5p."], "structure": {"cell": {"a": 7.705, "b": 4.815, "c": 8.293}, "sites": [["La", "4c", 0.0116, 0.25, 0.2075], ["Au", "4c", 0.2873, 0.25, 0.9114], ["In", "4c", 0.1842, 0.25, 0.5826]], "relaxed_in": "r²SCAN", "starting_structure": "a calculated one from the Alexandria database"}, "values": {"filled_shells": {"La 5d": {"electrons_per_atom": 2.1, "centre_eV": -2.26, "lower_mark_eV": -6.0, "upper_mark_eV": -0.2}, "La 4f": {"electrons_per_atom": 0.2, "centre_eV": -1.55, "lower_mark_eV": -4.9, "upper_mark_eV": -0.1}, "Au 5d": {"electrons_per_atom": 9.5, "centre_eV": -4.77, "lower_mark_eV": -5.4, "upper_mark_eV": -4.0}, "In 5s": {"electrons_per_atom": 1.2, "centre_eV": -5.6, "lower_mark_eV": -7.4, "upper_mark_eV": -2.1}, "In 5p": {"electrons_per_atom": 2.3, "centre_eV": -2.07, "lower_mark_eV": -5.3, "upper_mark_eV": -0.2}}, "states_at_the_fermi_level_per_eV_per_atom": 0.77, "mean_states_per_eV_per_atom_in_ranges_from_the_fermi_level": {"−1.5 to 0 eV": 0.65, "−0.3 to 0 eV": 0.88, "0 to 0.3 eV": 0.57, "0 to 1.5 eV": 0.63}, "shares_at_the_fermi_level_percent": {"La 5d": 42, "In 5p": 38, "La 4f": 5, "Au 5d": 4, "In 5s": 2, "the rest": 9}, "states_at_the_fermi_level_per_eV_per_atom_of_its_element": {"La 5d": 0.97, "La 4f": 0.13, "Au 5d": 0.1, "In 5s": 0.035, "In 5p": 0.88}}, "ground_state": {"method": "r²SCAN", "program": "our DFT code", "energy_above_hull_meV_per_atom": 33, "magnetic_order": "none"}, "notes_on_the_results": {"notes": ["Within 1.5 eV of the Fermi level the density of states, per eV and atom and averaged over about 0.1 eV, is highest (1.00) at +0.80 eV. Within 1.5 eV of the Fermi level it is lowest (0.29) at the lower end of that range.", "The remaining notes are on the crystal's structure and ground state.", "The crystal lies 33 meV per atom above another structure of this formula, a measured one (COD 1510189) in space group P-62m."]}, "run_times": {"this_property": ["Our DFT code, r²SCAN single point with density of states (12 atoms, 200 k-points, 1,008-point k-mesh for the density of states): 64 s on 16 vCPUs (Intel Xeon)."]}}